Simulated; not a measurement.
{"formula": "NiSi", "space_group": "Pnma", "property": "relaxed structure and ground state", "method": {"name": "r²SCAN-L", "program": "VASP 6.6.1", "in_general": "The crystal is relaxed with density functional theory in VASP, a plane-wave PAW code, using r²SCAN-L, a meta-GGA functional that takes the density's Laplacian in place of the orbitals' kinetic energy, with spin. DFT starts from a learned potential's guess (PET-MAD or PET-OMat) where that lies near the starting structure, and from the starting structure too where the guess goes far. A few collinear magnetic orders are tried wherever a moment survives, and the relaxation keeps the starting symmetry unless such an order lowers it. All this is at 0 K, for perfectly ordered crystals, without zero-point energy, spin–orbit coupling, a Hubbard U or long-range dispersion forces. VASP gives the energies, forces and stresses, and our own optimiser moves the atoms and the cell, with the stress corrected for the finite cutoff. With moments it converges badly in VASP at these settings. In our tests on 16 small magnets a tenth of its runs failed, and only four crystals had a result after four or more hours on 16 CPUs. Four elements that it doesn't take here converged in it to energies that seem too low by over 0.1 eV per atom, and a compound could do the same.", "caveats": ["In our tests this functional took one or more elements, which it isn't run on, to energies that seem too low by over 0.1 eV per atom. A compound could do the same."]}, "values": {"volume_Å3_per_atom": 12.12, "density_g_per_cm3": 5.95, "formation_energy_eV_per_atom": -0.397, "band_gap_eV": 0.0, "magnetic_order": "none"}, "structure": {"cell": {"a": 5.159, "b": 3.336, "c": 5.633}, "sites": [["Ni", "4c", 0.0073, 0.25, 0.1895], ["Si", "4c", 0.179, 0.25, 0.5805]], "relaxed_in": "r²SCAN-L", "starting_structure": "a measured one from the Crystallography Open Database", "before_relaxation": {"space_group": "Pnma", "cell": {"a": 5.173, "b": 3.338, "c": 5.605}, "sites": [["Ni", "4c", 0.0078, 0.25, 0.1875], ["Si", "4c", 0.1787, 0.25, 0.5825]]}}, "measured": ["Measured at an unlisted temperature: a = 5.173 Å, b = 3.338 Å and c = 5.605 Å (Lord et al., Journal of Applied Crystallography, 2015; COD 2300558). The relaxed volume is 0.2% larger. In the measured cell, the relaxed fractional coordinates put every atom within 0.02 Å of its measured place."], "notes_on_the_results": {"notes": ["Relaxed NiSi: space group Pnma, 8 atoms in the primitive cell, 12.12 Å³ per atom, 5.95 g/cm³", "Neighbours: Ni has 6 Si at 2.28 to 2.40 Å and 4 Ni (2 at 2.67 and 2 at 2.71 Å). Si has 6 Ni at 2.28 to 2.40 Å and 2 Si at 2.65 Å.", "Formation energy: −0.397 eV per atom, from ferromagnetic fcc Ni (space group Fm-3m) and Si (space group Fd-3m).", "Magnetism: no moments. No lower state came from starting with parallel spins.", "Band gap (r²SCAN-L): none, so it is a metal. Its electrons could fill whole bands, but these overlap the next by at least 1.92 eV. The density of states at the Fermi level, averaged over about 0.1 eV, is 0.28 per eV per atom."]}, "run_times": {"this_calculation": ["VASP, r²SCAN-L single point, 4 runs (8 atoms, light settings): from 2.1 min (224 k-points) to 11 min (224 k-points, spin-polarised) on 4 vCPUs (AMD EPYC), summing to 20 min.", "VASP, r²SCAN-L single point (8 atoms, 480 k-points): 2.5 min on 16 vCPUs (AMD EPYC).", "The learned potential PET-OMat, finite-difference Hessian to precondition DFT's relaxation, 2 runs (8 atoms): 7 to 9 s each on 4 vCPUs (AMD EPYC).", "VASP, r²SCAN-L relaxation, 2 runs (8 atoms): 3.7 min (224 k-points, 5 steps) and 4.0 min (480 k-points, 4 steps) on 16 vCPUs (Intel Xeon).", "VASP, r²SCAN-L single point with band energies (8 atoms, 450 k-points, bands at 222 k-points): 5.1 min on 16 vCPUs (AMD EPYC).", "Together these used 5.4 vCPU-hours."]}}